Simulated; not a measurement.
{"what": "The passage of one Sb atom through monolayer 1H-WS₂ with two S vacancies, one in each face and as close as they can be.", "series": ["Metals through monolayer 1H-WS₂ with two S vacancies, one in each face and as close as they can be (the metal changes)", "Sb through openings in monolayer 1H-WS₂ (the opening changes)", "Sb through sheets with two chalcogen vacancies, one in each face and as close as they can be (the sheet changes)"], "method": "Plane-wave PAW DFT in our DFT code, with a smooth cutoff about 330 eV, Gaussian smearing of 0.01 eV, a dipole correction and a search for lower electronic states at each minimum and top. Structures, and every value that names no other method, are from r²SCAN+rVV10 on Γ alone, at its own lattice constant. The values of HSE06+rVV10, rev-vdW-DF2, RPBE are single points at those structures, and not their own minima or saddles. HSE06's rVV10 has our DFT code's own fitted damping. RPBE has no dispersion. Each value under energies includes the change that r²SCAN+rVV10 gave on a Γ-centred 3×3 k-mesh. The periodic cell is neutral, with one guest, and the sheet free-standing, with no substrate, metal film or field. Energies are static, with no zero-point or thermal terms, and with collinear spin and no spin–orbit coupling.", "search": "The learned potential PET-MAD-S 1.6 proposed the structures: it dropped the atom on up to ten spots of each face (or of one, where they're alike) and put it at 16 random places in the sheet, all within 2.4 Å of the defect's middle, and relaxed 8 ways through, of which 3 had their minima relaxed in DFT. The minima and tops given here were then relaxed in r²SCAN+rVV10, with every atom free and the cell fixed, the tops by a climbing elastic band. The atom was also dropped into the widest channel in r²SCAN+rVV10 itself. The path is the lowest over all those hops, which may be joined through copies by symmetry. Hops that looked far lower than the highest weren't climbed. No path was tried on which the atom stays behind in place of one of the sheet's, so a lower route may exist.", "lab_check": "The barriers are unchecked, as we found no measured one for a metal's passage through a known opening. Against related measurements, mostly on supported sheets or bulk crystals, r²SCAN+rVV10 missed two of our marks. Taking a top under the free atom's energy plus 0.3 eV as passable, it gave 4 of 5 reported outcomes (3 of them inferred with DFT's help), but not the only one that was blocked, Au at bilayer silica. For K on graphene it gave a binding 46% (0.46 eV) stronger, and a height just over 7% lower, than those on graphite, against marks of 25% and 7%. It met our marks on 6 bond lengths in graphene's holes (1.2% off on average; 4 are EXAFS fits of N-doped carbon powders) and on adatoms' sites and magnetism (5 of 6 right, but not Co's site).", "known_errors": "The search can miss a lower path or minimum. A second one, with other random starts and twice the effort, moved 5 of 58 random cases' barriers by over 0.1 eV: one down by 0.4 eV (53%), and four up by 8 to 14%. Another learned potential led DFT to a barrier over 0.1 eV lower in 2 of 27 (by 4 to 5%), and to such a deeper minimum in 1 of 28 (by 7% of its binding). Cells about twice as large moved 10 barriers by 0.05 eV on average (1.5% of their mean, but 45% of the smallest), and their binding energies by up to 7%, though the cases that depend most on the k-mesh weren't among them. In 4 cases VASP, on the same structures, differed by up to 0.02 eV in the barrier (at most 8%) and up to 0.13 eV in the binding energy (29% of that one).", "definitions": "A minimum counts if the guest has pulled none of the sheet's atoms from its place and lies within 3.2 Å of the defect's axis, or else only where no other was found. A landing is the lowest such one that an atom dropped from that side relaxed into, which can lie within the sheet, or at which the proposed paths stopped at over 2.1 Å from the middle on that side, if the way from there has the same top. A barrier is the path's top over that landing, so it leaves out the energy to get away again afterwards. The binding energy is the free atom's and the empty sheet's, less that of the deepest minimum that counts, which needn't lie on the path. A height is over the sheet's middle plane, as that lies about the atom. The solid metal is rhombohedral Sb.", "empty_sheet": {"cell": "W27S52", "unstrained_lattice_constant_A": 3.17, "faces_are_alike": true, "widest_straight_channel_radius_to_the_nuclei_A": 1.73, "cell_moment_muB": {"r²SCAN+rVV10": 0.0, "HSE06+rVV10": 0.0, "rev-vdW-DF2": 0.0, "RPBE": 0.0}, "highest_filled_and_lowest_empty_level_from_the_upper_vacuum_eV": {"r²SCAN+rVV10": [-5.91, -4.51], "HSE06+rVV10": [-6.18, -4.34]}, "about": "This is the lowest form that was found from starts near the plain cut. One whose atoms have hopped to other sites could be lower.", "largest_move_as_the_opening_relaxed_A": 0.19}, "free_atom_moment_muB": {"r²SCAN+rVV10": 3.0, "HSE06+rVV10": 3.0, "rev-vdW-DF2": 3.0, "RPBE": 3.0}, "energies": {"barrier_from_above_eV": {"r²SCAN+rVV10": 4.37, "HSE06+rVV10": 4.0, "rev-vdW-DF2": 4.59, "RPBE": 4.97}, "binding_energy_eV": {"r²SCAN+rVV10": 2.65, "HSE06+rVV10": 3.07, "rev-vdW-DF2": 2.77, "RPBE": 1.8}, "top_over_the_free_atom_eV": {"r²SCAN+rVV10": 1.72, "HSE06+rVV10": 0.93, "rev-vdW-DF2": 1.82, "RPBE": 3.18}, "deepest_minimum_over_the_solid_metal_eV": {"r²SCAN+rVV10": 0.14}, "top_over_the_solid_metal_eV": {"r²SCAN+rVV10": 4.51}, "deepest_minimum_over_an_adatom_on_the_perfect_sheet_eV": {"r²SCAN+rVV10": -2.42, "HSE06+rVV10": -2.79, "rev-vdW-DF2": -2.48, "RPBE": -1.89}, "top_over_an_adatom_on_the_perfect_sheet_eV": {"r²SCAN+rVV10": 1.96, "HSE06+rVV10": 1.21, "rev-vdW-DF2": 2.11, "RPBE": 3.09}}, "agreement": {"barrier_from_above": "The 4 functionals span 0.97 eV (22% of r²SCAN+rVV10's value), and agree on the sign.", "binding_energy": "The 4 functionals span 1.27 eV (48% of r²SCAN+rVV10's value), and agree on the sign.", "top_over_the_free_atom": "The 4 functionals span 2.25 eV (131% of r²SCAN+rVV10's value), and agree on the sign."}, "rates": {"about": "log₁₀ of the passages a second of an atom at the upper landing, by Arrhenius's law with an assumed, and not calculated, attempt frequency of 10¹³ per second. It leaves out getting away on the far side, and the atom's leaving by easier ways.", "at_100_C": {"r²SCAN+rVV10": -46.0, "HSE06+rVV10": -41.0, "rev-vdW-DF2": -49.0, "RPBE": -54.1, "spread_in_decades": 13.1}, "at_400_C": {"r²SCAN+rVV10": -19.7, "HSE06+rVV10": -16.9, "rev-vdW-DF2": -21.4, "RPBE": -24.2, "spread_in_decades": 7.3}}, "landing_from_above": {"height_A": 2.22, "nearest_neighbours_A": {"W": [2.78, 2.78, 2.79]}, "guest_hirshfeld_moment_muB": 0.29, "guest_bader_charge_e": 0.14, "largest_move_of_a_sheet_atom_A": 0.17, "cell_moment_muB": {"r²SCAN+rVV10": 1.0, "HSE06+rVV10": 1.0, "rev-vdW-DF2": 1.0, "RPBE": 1.0}, "highest_filled_and_lowest_empty_level_from_the_upper_vacuum_eV": {"r²SCAN+rVV10": [-5.69, -5.34], "HSE06+rVV10": [-5.94, -5.25]}}, "top_of_the_path": {"height_A": 0.0, "nearest_neighbours_A": {"W": [2.5, 2.5, 2.55]}, "guest_hirshfeld_moment_muB": 0.01, "guest_bader_charge_e": -0.16, "sheet_bonds_opened": ["W–W from 2.84 to 4.64 Å", "W–W from 2.84 to 4.64 Å", "W–W from 2.84 to 3.60 Å"], "sheet_bonds_made": ["S–W from 4.14 to 2.60 Å", "S–W from 4.14 to 2.60 Å"], "largest_move_of_a_sheet_atom_A": 1.55, "cell_moment_muB": {"r²SCAN+rVV10": 1.0, "HSE06+rVV10": 1.0, "rev-vdW-DF2": 1.0, "RPBE": 1.0}, "highest_filled_and_lowest_empty_level_from_the_upper_vacuum_eV": {"r²SCAN+rVV10": [-5.19, -4.79], "HSE06+rVV10": [-5.51, -4.7]}, "energy_of_bending_the_sheet_alone_eV": 6.52}, "lower_minimum_with_an_atom_of_the_sheet_out_of_its_place": {"under_the_deepest_that_counts_eV": 0.29, "height_A": -2.09, "from_the_axis_A": 0.07, "nearest_neighbours_A": {"W": [2.76, 2.78, 2.84]}, "sheet_bonds_opened": ["S–W from 2.39 to 3.85 Å", "S–W from 2.45 to 4.91 Å"], "sheet_bonds_made": ["S–W from 4.80 to 2.40 Å", "S–W from 3.81 to 2.39 Å"]}, "path": {"about": "From above to below, in r²SCAN+rVV10, without the finer mesh. Energies count from the landing from above, and the images' include the smearing's entropy.", "steps": [{"minimum_eV": 0.0, "height_A": 2.22, "nearest_neighbours_A": {"W": [2.78, 2.78, 2.79]}}, {"hop": "climbed", "top_eV": 4.32, "images_height_A": [2.22, 1.82, 1.37, 0.79, 0.0, -0.75, -1.41, -1.8, -2.22], "images_eV": [0.0, 0.96, 3.58, 4.06, 4.32, 4.08, 3.51, 1.07, 0.0], "images_cell_moment_muB": [1.0, 1.0, 1.0, 1.0, 1.0, 1.0, 1.0, 1.0, 1.0]}, {"minimum_eV": 0.0, "height_A": -2.22, "nearest_neighbours_A": {"W": [2.78, 2.78, 2.79]}}], "crosses_this_far_from_the_axis_A": 0.6, "higher_paths_tops_eV": [5.25]}, "structures": {"about": "Cartesian positions in Å, from r²SCAN+rVV10, of the guest and of 24 of the sheet's atoms about its way.", "cell": [[14.265, 8.236, 0.0], [-14.265, 8.236, 0.0], [0.0, 0.0, 17.0]], "empty": ["W 3.12 -1.80 0.00", "W 1.42 0.82 0.00", "S 3.05 0.02 1.56", "S 3.05 0.02 -1.56", "W 4.71 0.92 0.00", "W -1.42 0.82 0.00", "W -3.15 3.62 0.00", "S -1.54 2.64 1.56", "S -1.54 2.64 -1.56", "W 0.00 3.60 0.00", "S 1.54 2.64 1.56", "S 1.54 2.64 -1.56", "W 3.15 3.62 0.00", "W -1.56 -4.54 0.00", "W -3.12 -1.80 0.00", "S -1.51 -2.65 1.56", "S -1.51 -2.65 -1.56", "W 1.56 -4.54 0.00", "W 0.00 -1.64 0.00", "S 1.51 -2.65 1.56", "S 1.51 -2.65 -1.56", "W -4.71 0.92 0.00", "S -3.05 0.02 1.56", "S -3.05 0.02 -1.56"], "landing_from_above": ["Sb 0.01 0.03 2.28", "W 3.15 -1.80 0.04", "W 1.54 0.85 0.12", "S 3.20 0.02 1.61", "S 3.09 0.00 -1.52", "W 4.75 0.92 -0.01", "W -1.54 0.83 0.11", "W -3.16 3.63 0.00", "S -1.60 2.71 1.61", "S -1.53 2.64 -1.50", "W 0.00 3.61 0.05", "S 1.61 2.72 1.61", "S 1.53 2.65 -1.50", "W 3.17 3.64 0.00", "W -1.58 -4.55 -0.01", "W -3.15 -1.81 0.03", "S -1.57 -2.72 1.59", "S -1.53 -2.65 -1.52", "W 1.57 -4.55 0.00", "W -0.01 -1.68 0.08", "S 1.56 -2.72 1.59", "S 1.52 -2.64 -1.52", "W -4.75 0.92 -0.01", "S -3.20 0.01 1.60", "S -3.09 0.00 -1.52"], "top_of_the_path": ["Sb 0.55 0.32 0.00", "W 3.20 -1.97 0.00", "W 2.76 1.59 0.00", "S 3.34 -0.13 1.58", "S 3.34 -0.13 -1.58", "W 5.06 0.65 0.00", "W -1.85 1.01 0.00", "W -3.20 3.67 0.00", "S -1.64 2.78 1.59", "S -1.64 2.78 -1.59", "W -0.10 3.75 0.00", "S 1.56 2.96 1.58", "S 1.56 2.96 -1.58", "W 3.09 4.06 0.00", "W -1.67 -4.60 0.00", "W -3.18 -1.83 0.00", "S -1.64 -2.79 1.60", "S -1.64 -2.79 -1.60", "W 1.58 -4.61 0.00", "W -0.05 -2.11 0.00", "S 1.59 -2.81 1.59", "S 1.59 -2.81 -1.59", "W -4.82 0.85 0.00", "S -3.23 -0.03 1.60", "S -3.23 -0.03 -1.60"]}, "run_times": ["relaxation with r²SCAN+rVV10 in our DFT code (3 atoms): 5 s on 8 vCPUs (AMD EPYC).", "starting structures, relaxed by the learned potential PET-MAD-S 1.6 (79 atoms): 45 s on 4 vCPUs (AMD EPYC).", "r²SCAN+rVV10 relaxations in our DFT code, with searches for lower electronic states, 20 runs (79 to 80 atoms): 65 to 394 s each on 16 vCPUs (AMD EPYC, Intel Xeon).", "a search for resting places and paths, by the learned potential PET-MAD-S 1.6 (80 atoms): 1,516 s on 8 vCPUs (AMD EPYC).", "r²SCAN+rVV10 climbing elastic band in our DFT code, with a search for lower electronic states at its top, 4 runs (80 atoms): 844 to 1,791 s each on 16 vCPUs (AMD EPYC, Intel Xeon).", "single points in our DFT code, with searches for lower electronic states, by r²SCAN+rVV10, rev-vdW-DF2, RPBE, 4 runs (1 to 80 atoms): 32 to 517 s each on 16 vCPUs (AMD EPYC, Intel Xeon).", "HSE06+rVV10 single point in our DFT code, started from r²SCAN+rVV10's, with searches for lower electronic states, 4 runs (1 to 80 atoms): 19 to 36 s each on one H200.", "single points in our DFT code, with searches for lower electronic states, by r²SCAN+rVV10 (79 atoms): 390 s on 16 vCPUs (AMD EPYC).", "r²SCAN+rVV10 relaxation of the solid metal in our DFT code (2 atoms): 20 s on 8 vCPUs (AMD EPYC)."]}